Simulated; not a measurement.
{"formula": "Mg9InGa2", "space_group": "P4/mmm", "property": "Bader charges", "method": {"name": "r²SCAN, with Bader's analysis of the density", "program": "our DFT code", "known_error": "In our tests on over 100 crystals, our DFT code's and VASP's mean charges of an element differed by 0.01 e in the median, and by about 0.3 e at most, in perchlorates, where our DFT code's match a calculation with all the electrons."}, "notes": ["Sites are numbered by element in the order of the structure's list, and are given only where an element's atoms differ by 0.05 e or more.", "A Bader charge is not an oxidation state: in a salt it's usually smaller, and in an alloy it also counts how the atoms share the space.", "Our own script averages the atoms' charges, and gives any maximum of the density on a bond between two like atoms of a non-metal or metalloid to those atoms.", "Electrons between the atoms, as in an electride, count as an atom's unless the density has a maximum there."], "values": {"mean_charges_e": {"Mg": 1.15, "In": -3.18, "Ga": -3.6}, "charges_of_unlike_sites_e": {"Mg1": 1.23, "Mg2": 1.19, "Mg3": 1.02, "Mg4": 1.18}, "mean_basin_volumes_Å3": {"Mg": 10.3, "In": 52.8, "Ga": 51.6}}, "structure": {"cell": {"a": 4.361, "c": 13.094}, "sites": [["Mg", "1a", 0, 0, 0], ["Mg", "2e", 0, 0.5, 0.5], ["Mg", "2g", 0, 0, 0.3373], ["Mg", "4i", 0, 0.5, 0.1749], ["In", "1c", 0.5, 0.5, 0], ["Ga", "2h", 0.5, 0.5, 0.3364]], "relaxed_in": "r²SCAN", "starting_structure": "a calculated one from the Alexandria database"}, "ground_state": {"method": "r²SCAN", "program": "our DFT code", "energy_above_hull_meV_per_atom": 31, "magnetic_order": "none"}, "run_times": {"this_property": ["Our DFT code, r²SCAN single point with Bader charges (12 atoms, 384 k-points): 34 s on 4 vCPUs (AMD EPYC)."]}}